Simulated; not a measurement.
{"formula": "Co2Sn3", "space_group": "P6_3/mmc", "property": "electric field gradients and quadrupole couplings", "method": {"name": "r²SCAN", "program": "dft", "known_error": "In our tests on 74 crystals, none a known magnet or with a U, 83 quadrupole couplings lay typically 10% from the measured ones, but small ones can be far off, and in four salts with nearly degenerate d orbitals Fe's Mössbauer splittings were mostly 1.6 to 3 times too large."}, "notes": ["The gradients are for atoms at rest. Vzz is the tensor's principal value of largest size. A coupling is the size of eQVzz/h, for the isotope's tabulated quadrupole moment Q (Stone, IAEA, INDC(NDS)-0833, 2021). A site's number counts its element's sites in the structure's order.", "Spin–orbit coupling is left out, which can move the gradients at and beside Sn. In our tests it moved some heavy elements' by next to nothing, and Bi's in Bi₂Se₃ by over half.", "The gradients are those of the magnetic state, whose order, uneven filling of the orbitals or slight distortion can give a site a gradient or an asymmetry that the structure's symmetry forbids. Where it makes a site's atoms differ, the largest is given. An NQR line leaves out the hyperfine field of that order, which would split it.", "The remaining notes are on the crystal's structure and ground state.", "r²SCAN puts the magnetic metals Cr, Fe and Co too low in energy beside many of their compounds, so one that has been made can seem unstable, most of all where that element is among its competing phases. r²SCAN puts grey tin, the reference for Sn, about 0.1 eV per atom too far below white tin, the metal (against the real difference in Mehl et al., arXiv:2010.07168). So a metal's formation energy can be about 0.1 eV too high for each Sn atom, as our fit to measured intermetallics also finds, with a wide scatter. That changes its energy above the hull only where elemental Sn is a competing phase.", "r²SCAN can give a metal moments that are too large, or that the real one lacks, and can choose the wrong order."], "caution": "Some of these results are doubtful; see the notes after them.", "values": {"sites": {"Co": {"Vzz_1e21_V_per_m2": 1.63, "asymmetry": 0.0, "Vzz_axis": "along c (towards a neighbouring Co)", "isotope": "59Co", "quadrupole_coupling_size_MHz": 16.5, "highest_NQR_line_MHz": 3.54}, "Sn1": {"Vzz_1e21_V_per_m2": 19.3, "asymmetry": 0.0}, "Sn2": {"Vzz_1e21_V_per_m2": 2.49, "asymmetry": 0.0}}}, "structure": {"cell": {"a": 4.19, "c": 12.395}, "sites": [["Co", "4f", "1/3", "2/3", 0.1556], ["Sn", "2b", 0, 0, 0.25], ["Sn", "4f", "1/3", "2/3", 0.5701]], "relaxed_in": "r²SCAN", "starting_structure": "a calculated one from the Alexandria database"}, "ground_state": {"method": "r²SCAN", "program": "dft", "energy_above_hull_meV_per_atom": 89, "magnetic_order": "antiferromagnetic"}, "notes_on_the_results": {"notes": ["By Löwdin's projections, Co's d orbitals hold 7.97 electrons, and dxy + dx²−y² − (dxz + dyz)/2 − dz² is +0.22, with z along the axis of Vzz. These counts move charge from anions to cations, so they compare only between sites with like neighbours, and to about 0.03 electron. A positive imbalance makes Vzz more positive, but uneven p orbitals, which aren't counted, often outweigh it.", "At Sn1 and Sn2, a coarser mesh of k-points may change the gradient by up to a quarter, or by 0.04 × 10²¹ V/m² where it is small."]}, "run_times": {"this_property": ["r²SCAN single point with electric field gradients, 2 runs (10 atoms, spin-polarised): 68 s (1,350 k-points) and 94 s (2,800 k-points) on 16 vCPUs (AMD EPYC).", "r²SCAN single point (10 atoms, 576 k-points, spin-polarised): 2.5 min on 4 vCPUs (AMD EPYC).", "Together these used 53 vCPU-minutes."]}}